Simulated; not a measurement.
{"property": "binding of a point defect to a dislocation", "host": "ZnO", "host_structure": "wurtzite", "dislocation": "threading mixed (a+c) dislocation", "burgers_vector": "1/3⟨11-23⟩, 6.13 Å long", "line": "[0001]", "glide_plane": "{1-100}", "form": "a bonding from a further search", "defect": "P in place of O", "series": ["Substitutes for O, and its vacancy, at the threading mixed (a+c) dislocation in ZnO, by defect", "P in place of O at the dislocations of ZnO, by dislocation"], "definition": "The defect's energy in the perfect crystal less that at its best place found at the core, each over the same cell without it, so that a positive value means attraction. The defect is defined by the atoms added and removed, and may take any shape. The main value has the Fermi level at the middle of each method's own gap, and on each side the charge that HSE06 makes stable there, among those found. The cores' own bands keep their filling. The guest has left its site and is bonded to three or more O, as when it changes places with a neighbour, both at the core and in the perfect crystal. No start had the guest and that neighbour far apart, which may be lower still.", "cell": "A periodic cell of 672 atoms, 10.4 Å long along the line, has two straight dislocations of opposite sign. Each lies 17 Å from the nearest other, and the cell was strained to cancel its mean stress, except along the line. One dislocation takes the defect.", "method": "Plane-wave PAW DFT in our DFT code, at 0 K, with no vibrations or spin–orbit coupling. Every run has a cutoff of 330 eV (the middle of its fade, and below the program's default for many elements) and Gaussian smearing of 0.01 eV. r²SCAN relaxed the structures, at its own lattice. The values in HSE06 and a dielectric-dependent r²SCAN hybrid (23.0% exact exchange, which is 1/ε∞ in r²SCAN) are single points on those. Each supercell's energy follows our DFT code's search for lower electronic states, magnetic ones included. The reference is a perfect supercell of 672 atoms with the same length along the line. Forces are under 0.02 eV/Å, at the k-point (¼, ¼, ¼). Charged cells have Kumagai and Oba's correction, with r²SCAN's static permittivity (a mean of 9.1), and the two cells are aligned by the potential at the atoms farthest from the cores. A charge counts only where our own test finds its carriers bound to the defect, and not spread through the cell or along a core. A carrier that only a hybrid's own relaxation would trap is missed.", "search": "At the core the learned potential PET-MAD made 64 relaxations, from unlike sites and from random leaps. At each charge of the main search another learned potential relaxed 44 starts. DFT relaxed 54 structures: the lowest of those and some sites picked for their strain or bonding, and at other charges its own lowest and some with a bond opened, and some in which the guest had changed places with a neighbour, on selected bonds only. The perfect crystal was searched likewise, with 21 in DFT, some from such a change of places.", "known_errors": "This kind of calculation missed its small check against measurements. In Si, r²SCAN binds neutral O 44% and neutral B 90% more strongly than measured, and neutral Au 53% more weakly, though measurements average over sites. A weaker check of sites, mostly against images of nitride alloys, passed with 9 of 10: in eight cases in GaN, AlN and diamond (four from one experiment) r²SCAN puts the solute on the observed side of the core, as its size alone would, and in GaN it picks the dislocation that gathers more Al, but not the one that gathers more Mg. Binding energies in other hosts, and the charge levels, are unchecked. In 15 repeats, a cell with 1.8 times the atoms changed r²SCAN's binding by 0.025 eV (3%) on average, and by up to 0.08 eV (20%) for a charged dopant in GaAs. In 5, a longer line changed it by 0.016 eV (1%) on average. In 29 random cases, two searches from different seeds, one twice as wide and neither with exchanges of atoms, gave main values within 0.05 eV in 25. For a vacancy and an interstitial in SiC they differed by 0.6 and 0.7 eV (19 and 66%). In 6 cases the energy at some charge differed by over 0.1 eV, so the other charges and the levels are less sure. On 67 bindings in 14 semiconductors, r²SCAN in VASP differed by 0.024 eV (2%) on average, and at most by 0.18 eV (43%), for Cu in InP. That leaves out five in which VASP ended in another spin state, and those in which it gave no value. In 58 tests of r²SCAN, PBEsol and RPBE on small cells, these settings gave forces within 0.5% of those at 600 eV with the default cores.", "doubts": ["Some of these results are doubtful; see the notes after them."], "charge": {"at_the_core": 5, "in_the_perfect_crystal": 5}, "binding_energy_eV": {"r²SCAN": 4.06, "HSE06": 4.36, "dielectric-dependent r²SCAN hybrid": 4.81}, "agreement": "All find attraction. They span 0.75 eV, or 17% of their mean size.", "by_charge": {"+5": {"r²SCAN at the core": "4 O at 1.53–1.58 Å, 0.0 μB", "r²SCAN in the perfect crystal": "4 O at 1.55–1.59 Å, 0.0 μB", "binding_eV": {"r²SCAN": 4.06, "HSE06": 4.36}}, "+3": {"r²SCAN at the core": "3 O at 1.57–1.64 Å, 0.0 μB", "r²SCAN in the perfect crystal": "3 O at 1.60 Å, 0.0 μB", "binding_eV": {"r²SCAN": 4.11, "HSE06": 4.46}}, "+2": {"r²SCAN at the core": "1 O at 1.62 Å, 1.0 μB, and metastable, as freeing carriers to a band gains 0.67 eV", "r²SCAN in the perfect crystal": "not calculated"}, "+1": {"r²SCAN at the core": "1 O at 1.72 Å, 0.0 μB", "r²SCAN in the perfect crystal": "4 Zn at 2.30–2.31 Å, 2.0 μB", "binding_eV": {"r²SCAN": 3.4}}, "0": {"r²SCAN at the core": "4 Zn + 1 O at 2.30–2.81 Å, 1.0 μB, and metastable, as freeing carriers to a band gains 0.73 eV", "r²SCAN in the perfect crystal": "4 Zn at 2.25–2.26 Å, 1.0 μB"}, "−1": {"r²SCAN at the core": "4 Zn at 2.25–2.29 Å, 0.0 μB, and metastable, as freeing carriers to a band gains 0.80 eV", "r²SCAN in the perfect crystal": "4 Zn at 2.21–2.23 Å, 0.0 μB"}}, "charge_levels": {"about": "Transitions between the charges that count, in eV above the perfect crystal's valence edge, so with no shallow, hydrogen-like ones. HSE06 has only the charges that r²SCAN makes stable, or nearly so, in or near its gap, at the core or in the crystal. The core's are given only within the window in which the clean core stays neutral, as judged by the clean array's bands and by opening or forming a bond to trap two carriers, with like trials of one. Here it's narrowed by a deeper trap, which separate runs found by relaxing a guest's charged form without the guest.", "r²SCAN": {"crystal's_gap": 1.26, "in_the_perfect_crystal": {"+5/+3": 0.54, "+3/0": 0.67, "0/−1": 0.94}, "window": [0.11, 1.19], "at_the_core": {"+5/+3": 0.51}, "binding_eV_with_the_Fermi_level_at_the_window's_ends": [4.06, 2.28]}, "HSE06": {"crystal's_gap": 2.54, "in_the_perfect_crystal": {"+5/+3": 1.45, "+3/0": 1.64, "0/−1": 1.76}, "window": [0.33, 2.45], "at_the_core": {"+5/+3": 1.4, "+3/+1": 2.17}, "binding_eV_with_the_Fermi_level_at_the_window's_ends": [4.36, 1.88]}}, "by_place": {"about": "r²SCAN's binding at each unlike place that it relaxed, with the charge −1 there and in the perfect crystal. It leaves out 6 where the defect didn't hold that charge or the other dislocation changed, which may be lower. Where the guest has left its site, x and y are its own, and the volume is that site's.", "columns": ["x from the core's middle (Å)", "y", "the clean site's volume (% over the crystal's)", "nearest atoms", "binding (eV)"], "rows": [[0.6, -4.9, 7.8, "4 Zn at 2.25–2.29 Å", 1.33], [0.4, -4.8, 7.8, "4 Zn at 2.21–2.35 Å", 1.3], [8.5, -9.9, 0.1, "4 Zn at 2.21–2.23 Å", 0.04, "between the dislocations"]]}, "structures_in_r²SCAN": {"about": "Of the main states. Atoms are given in Å from the guest, with z along the line, and at the core y normal to {1-100}. The crystal's nearest neighbours are 1.97 Å apart. A Löwdin charge depends on its basis, and suits only a comparison of the two places.", "clean_core": {"period_ang": 5.21, "in_5.21_ang_of_line": {"rings_of_3_4_5_or_7_atoms": {"4": 2}, "atoms_without_their_four_usual_neighbours": {"Zn bonded to 3 O": 1, "Zn bonded to 5 O": 1}}, "shortest_and_longest_bonds_ang": {"Zn–O": [1.88, 2.33]}, "least_and_greatest_bond_angle_deg": [82, 165]}, "at_the_core": {"ang_from_the_core's_middle": 4.4, "side": "away from the extra half-plane (stretched)", "clean_site's_Voronoi_volume_percent_over_the_crystal's": 4.8, "clean_site's_neighbours": {"Zn": 4}, "electron's_potential_energy_at_the_clean_site_over_the_far_atoms'_eV": 0.16, "nearest_atoms": "4 O at 1.53–1.58 Å", "ang_off_its_site": 3.51, "host_atoms_that_moved_over_0.3_bonds": 8, "Lowdin_charge_e": 2.1, "moment_added_to_the_cell_muB": 0.0, "charge_correction_eV": 1.18, "shape": "The guest has left its site and is bonded to O, as when it changes places with a neighbour. The clean site is the one that it has left.", "atoms": ["P 0.00 0.00 0.00", "O -1.18 -0.76 0.62", "O 0.11 -0.36 -1.49", "O 1.32 -0.37 0.71", "O -0.24 1.56 0.05", "Zn -1.65 -1.44 -1.57", "Zn -0.16 2.10 -1.98", "Zn 2.61 -1.36 -0.49", "Zn 1.30 2.73 0.69", "Zn 1.69 0.02 2.75", "Zn -3.01 -0.14 1.29", "O 1.35 1.95 2.46", "Zn -2.01 2.78 0.83"]}, "in_the_perfect_crystal": {"nearest_atoms": "4 O at 1.55–1.59 Å", "ang_off_its_site": 2.76, "host_atoms_that_moved_over_0.3_bonds": 5, "Lowdin_charge_e": 2.09, "moment_added_to_the_cell_muB": 0.0, "charge_correction_eV": 1.24, "shape": "The guest has left its site and is bonded to O, as when it changes places with a neighbour.", "atoms": ["P 0.00 0.00 0.00", "O -1.33 0.74 0.29", "O -0.03 -1.52 0.29", "O 1.20 0.69 0.70", "O 0.16 0.09 -1.57", "Zn -1.81 1.08 -1.89", "Zn 0.03 -2.11 -1.89", "Zn 1.01 0.58 2.85", "Zn 1.81 1.04 -2.30", "Zn -1.75 -2.86 0.97", "Zn -3.36 -0.08 0.97", "Zn 1.75 -2.87 0.99", "Zn -1.61 2.96 0.99"]}}, "notes_on_the_results": {"doubts": ["A point charge fits the far atoms' potentials poorly at the core (a scatter of 0.04 V), so the correction is unsure.", "A point charge fits the far atoms' potentials poorly in the perfect crystal (a scatter of 0.05 V), so the correction is unsure.", "Atoms over two bonds from the defect moved by up to 0.9 Å, so the core has shifted or been rebuilt, or the guest has driven an atom off, and the value holds for one defect in each 10 Å of line."]}, "run_times": ["r²SCAN relaxation of the host alone in the dipole's cell, with a search for lower electronic states, in our DFT code (672 atoms): 1,126 s on 32 vCPUs (AMD EPYC).", "a search of a defect's sites and shapes, with the learned potential PET-MAD, 2 runs (672 atoms): 299 to 366 s each on 16 vCPUs (Intel Xeon).", "r²SCAN relaxation of the defect in the dipole's cell, with a search for lower electronic states, in our DFT code, 54 runs (672 atoms): 39 to 110 s each on one H100.", "relaxations with a learned potential, and not DFT, 11 runs (672 atoms): 5 to 29 s each on one shared H100.", "r²SCAN relaxation of the host after the guest has left, in the dipole's cell, with a search for lower electronic states, in our DFT code, 8 runs (672 atoms): 51 to 94 s each on one H100.", "HSE06 single point of the defect in the dipole's cell, with a search for lower electronic states, in our DFT code, 4 runs (672 atoms): 87 to 91 s each on one H100.", "HSE06 single point of the host alone in the dipole's cell, with a search for lower electronic states, in our DFT code (672 atoms): 87 s on one H100.", "r²SCAN relaxation of carriers that the clean core traps, in the dipole's cell, with a search for lower electronic states, in our DFT code, 6 runs (672 atoms): 1,038 to 6,710 s each on 32 vCPUs (AMD EPYC, Intel Xeon).", "dielectric-dependent r²SCAN hybrid single point of the defect in the dipole's cell, with a search for lower electronic states, in our DFT code (672 atoms): 114 s on one H100.", "dielectric-dependent r²SCAN hybrid single point of the host alone in the dipole's cell, with a search for lower electronic states, in our DFT code (672 atoms): 110 s on one H100.", "r²SCAN relaxation of the host alone in the perfect supercell, with a search for lower electronic states, in our DFT code (672 atoms): 620 s on 32 vCPUs (AMD EPYC).", "r²SCAN relaxation of the defect in the perfect supercell, with a search for lower electronic states, in our DFT code, 21 runs (672 atoms): 39 to 329 s each on one H100.", "HSE06 single point of the defect in the perfect supercell, with a search for lower electronic states, in our DFT code, 4 runs (672 atoms): 85 to 142 s each on one H100.", "HSE06 single point of the host alone in the perfect supercell, with a search for lower electronic states, in our DFT code (672 atoms): 86 s on one H200.", "dielectric-dependent r²SCAN hybrid single point of the defect in the perfect supercell, with a search for lower electronic states, in our DFT code (672 atoms): 115 s on one H100.", "dielectric-dependent r²SCAN hybrid single point of the host alone in the perfect supercell, with a search for lower electronic states, in our DFT code (672 atoms): 106 s on one H200."]}